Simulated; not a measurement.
{"formula": "Be2(BO3)(OH)·H2O", "space_group": "P1", "property": "Seebeck coefficient against doping and temperature", "of": {"carriers": "holes"}, "method": {"name": "Boltzmann equation at a constant relaxation time, on r²SCAN's bands with spin–orbit coupling and without rVV10", "program": "The DFT code and BoltzTraP2 26.3.1", "known_error": "In our only tests with gaps over 1 eV in r²SCAN, on three oxides and TiCoSb, whose gaps reach 2.2 eV, it fell short of all 14 measured coefficients, typically by a third."}, "notes": ["BoltzTraP2 interpolated the bands from 385 k-points that symmetry leaves distinct, and misses further points near the edges by about 1 meV.", "Each mass is that of one parabolic band with as many holes and the same conductivity or Seebeck coefficient.", "The values without an axis are for grains of all orientations side by side. In so low a symmetry the axes are the conductivity's principal ones, which are found anew at each doping and temperature.", "While one sign of carrier conducts, the coefficient depends on how the relaxation time changes with energy, and not on its length. The second set of values has scattering in proportion to the density of states, which in doped crystals missed measurements by more, nearly always falling short, and sometimes had the wrong sign.", "Doping only moves the Fermi level in the static crystal's bands, which is crude at 10²¹ per cm³. Phonon drag and polarons are left out, and whether the crystal can be so doped or so heated isn't calculated.", "The remaining notes are on the crystal's structure and ground state.", "The gap in r²SCAN+rVV10 is typically 20 to 30% too narrow, by our tests."], "caution": "Some of these results are doubtful; see the notes after them.", "values": {"net_doping_per_cm3": [1e+18, 1e+19, 1e+20, 1e+21], "seebeck_coefficient_microvolt_per_K": {"300 K": [754, 556, 361, 188], "600 K": [834, 636, 438, 241], "900 K": [859, 661, 462, 263]}, "seebeck_coefficient_with_scattering_by_density_of_states_microvolt_per_K": {"300 K": [640, 442, 248, 81], "600 K": [763, 564, 367, 178], "900 K": [821, 623, 425, 231]}, "seebeck_coefficient_by_axis_microvolt_per_K": {"best conducting": {"300 K": [756, 558, 364, 192], "600 K": [836, 638, 440, 243], "900 K": [858, 660, 461, 262]}, "second": {"300 K": [744, 546, 351, 176], "600 K": [828, 630, 432, 236], "900 K": [858, 660, 461, 262]}, "third": {"300 K": [774, 576, 381, 204], "600 K": [841, 642, 444, 246], "900 K": [868, 669, 471, 272]}}, "conductivity_over_relaxation_time_1e18_per_ohm_m_s": {"300 K": [0.0055, 0.055, 0.54, 4.7], "600 K": [0.0033, 0.033, 0.33, 3.1], "900 K": [0.0024, 0.024, 0.24, 2.3]}, "conductivity_over_relaxation_time_by_axis_1e18_per_ohm_m_s": {"best conducting": {"300 K": [0.0088, 0.088, 0.86, 7.7], "600 K": [0.0055, 0.055, 0.55, 5.2], "900 K": [0.004, 0.04, 0.39, 3.8]}, "second": {"300 K": [0.0058, 0.058, 0.57, 4.8], "600 K": [0.0033, 0.033, 0.33, 3.0], "900 K": [0.0023, 0.023, 0.23, 2.2]}, "third": {"300 K": [0.0018, 0.018, 0.18, 1.6], "600 K": [0.0012, 0.012, 0.12, 1.1], "900 K": [0.0009, 0.009, 0.09, 0.86]}}, "fermi_level_below_the_valence_band_top_eV": {"300 K": [-0.15, -0.09, -0.03, 0.04], "600 K": [-0.39, -0.27, -0.15, -0.03], "900 K": [-0.64, -0.46, -0.28, -0.1]}, "conductivity_mass_in_electron_masses": {"300 K": [5.2, 5.2, 5.3, 6.0], "600 K": [8.5, 8.5, 8.5, 9.1], "900 K": [12, 12, 12, 12]}, "seebeck_mass_in_electron_masses": {"300 K": [7.5, 7.5, 7.7, 8.7], "600 K": [7.0, 7.0, 7.0, 6.8], "900 K": [5.7, 5.7, 5.6, 5.4]}, "highest_power_factor_over_relaxation_time_1e10_W_per_m_K2_s": {"300 K": 17, "600 K": 18, "900 K": 16}, "doping_at_that_power_factor_per_cm3": {"300 K": 1e+21, "600 K": 1e+21, "900 K": 1e+21}, "seebeck_coefficient_at_that_power_factor_microvolt_per_K": {"300 K": 188, "600 K": 241, "900 K": 263}, "gap_of_these_bands_eV": 6.22}, "structure": {"cell": {"a": 4.413, "b": 4.427, "c": 5.241, "alpha": 91.36, "beta": 91.08, "gamma": 119.84}, "sites": [["Be", "1a", 0, 0, 0], ["Be", "1a", 0.3391, 0.678, 0.2064], ["H", "1a", 0.1253, 0.8639, 0.6099], ["H", "1a", 0.2359, 0.4684, 0.583], ["H", "1a", 0.7478, 0.8681, 0.6072], ["B", "1a", 0.6704, 0.3404, 0.0981], ["O", "1a", 0.3456, 0.6987, 0.5123], ["O", "1a", 0.3617, 0.0321, 0.1011], ["O", "1a", 0.6708, 0.6499, 0.101], ["O", "1a", 0.9797, 0.3398, 0.0917], ["O", "1a", 0.9941, 0.9798, 0.6845]], "relaxed_in": "r²SCAN+rVV10", "starting_structure": "a calculated one from the Open Quantum Materials Database"}, "ground_state": {"method": "r²SCAN+rVV10", "program": "dft", "energy_above_hull_meV_per_atom": 0, "magnetic_order": "none"}, "notes_on_the_results": {"notes": ["The holes are so heavy that they may hop rather than move in bands, which the calculation assumes.", "The bands have a gap of 6.22 eV, against a gap of 6.22 eV without spin–orbit coupling. Without spin–orbit coupling the ground state has a narrower gap, of 6.07 eV, but these bands' own was kept.", "Within 0.3 eV of their top, the valence bands have maxima at the zone-boundary point k = (0, 0.5, 0) (one valley) and at the zone-boundary point k = (0.5, 0, −0.5) (one valley, 0.06 eV lower). Here k is in the reciprocal axes of the conventional cell. Valleys with a barrier of under 15 meV between them count as one.", "The highest power factor is sought among the dopings of 10¹⁷ to 10²¹ per cm³ that give the coefficient the carriers' own sign, and leave the Fermi level within 0.5 eV of the gap. At 300, 600 and 900 K it is still rising at one of those limits."]}, "run_times": {"this_property": ["r²SCAN single point (11 atoms, 120 k-points): 7 s on 4 vCPUs (AMD EPYC).", "r²SCAN single point (11 atoms, 504 k-points): 9 s on 16 vCPUs (AMD EPYC).", "r²SCAN single point with band energies (11 atoms, 120 k-points, bands at 325 k-points): 8 s on 16 vCPUs (AMD EPYC).", "r²SCAN single point with band energies (11 atoms, 120 k-points, bands at 14 k-points): 8 s on 4 vCPUs (AMD EPYC).", "r²SCAN+SOC single point with band energies, 3 runs (11 atoms, 120 k-points): from 9 s (bands at 20 k-points) to 19 s (bands at 253 k-points) on 16 vCPUs (AMD EPYC), summing to 41 s.", "BoltzTraP2, band interpolation and Boltzmann transport (11 atoms, 10 bands, 385 irreducible k-points): 21 s on 4 vCPUs (AMD EPYC).", "BoltzTraP2, band interpolation and search for valleys (11 atoms, 10 bands, 385 irreducible k-points): 13 s on 4 vCPUs (Intel Xeon).", "Together these used 19 vCPU-minutes."]}}